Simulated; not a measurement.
{"formula": "Ti7Co3", "space_group": "P6_3mc", "property": "Bader charges", "method": {"name": "r²SCAN, with Bader's analysis of the density", "program": "our DFT code", "known_error": "In our tests on over 100 crystals, our DFT code's and VASP's mean charges of an element differed by 0.01 e in the median, and by about 0.3 e at most, in perchlorates, where our DFT code's match a calculation with all the electrons."}, "notes": ["Sites are numbered by element in the order of the structure's list, and are given only where an element's atoms differ by 0.05 e or more.", "A Bader charge is not an oxidation state: in a salt it's usually smaller, and in an alloy it also counts how the atoms share the space.", "Our own script averages the atoms' charges, and gives any maximum of the density on a bond between two like atoms of a non-metal or metalloid to those atoms.", "Electrons between the atoms, as in an electride, count as an atom's unless the density has a maximum there.", "The remaining notes are on the crystal's structure and ground state.", "r²SCAN puts the magnetic metals Cr, Fe and Co too low in energy beside many of their compounds, so one that has been made can seem unstable, most of all where that element is among its competing phases."], "structure": {"cell": {"a": 8.195, "c": 5.221}, "sites": [["Ti", "2b", "1/3", "2/3", 0], ["Ti", "6c", 0.1317, 0.8683, 0.1906], ["Ti", "6c", 0.4637, 0.5363, 0.4835], ["Co", "6c", 0.1911, 0.8089, 0.7395]], "relaxed_in": "r²SCAN", "starting_structure": "a calculated one from the Alexandria database"}, "values": {"mean_charges_e": {"Ti": 0.94, "Co": -2.2}, "charges_of_unlike_sites_e": {"Ti1": 0.8, "Ti2": 1.07, "Ti3": 0.86}, "mean_basin_volumes_Å3": {"Ti": 12.7, "Co": 21.0}}, "ground_state": {"method": "r²SCAN", "program": "our DFT code", "energy_above_hull_meV_per_atom": 115, "magnetic_order": "none"}, "run_times": {"this_property": ["Our DFT code, r²SCAN single point with Bader charges (20 atoms, 360 k-points): 59 s on 16 vCPUs (Intel Xeon)."]}}